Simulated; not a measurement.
{"formula": "La6CrGe2S14", "space_group": "P1", "property": "refractive index and optical absorption", "method": {"name": "r²SCAN by independent particles, moved to HSE06's gap, without excitons, local fields, phonons or spin–orbit coupling", "program": "dft", "known_error": "We have no test on magnets, and in our tests on 54 other crystals with direct gaps over 1.2 eV, it missed the refractive index measured below the gap by 3% on average."}, "notes": ["HSE06 can open a false gap in a magnetic chalcogenide, pnictide or intermetallic compound of V, Cr, Fe, Co or Ni that is really a metal, or make a real gap far too wide: in one of our tests three times the measured one.", "The onsets share the error of HSE06's gap. In our tests on 44 magnetic insulators of 3d metals, HSE06 missed the measured gap, mostly an edge of absorption, by 0.7 eV on average, and was usually too wide.", "The remaining notes are on the crystal's structure and ground state.", "r²SCAN can choose the wrong magnetic order, or give one to a crystal that really has none."], "caution": "Some of these results are doubtful; see the notes after them.", "values": {"refractive_index_at_long_wavelengths": 2.46, "electronic_permittivity": 6.06, "refractive_index_at_589_nm": 2.63, "refractive_index_at_589_nm_by_polarisation": {"at 33° from a": 2.58, "at 27° from c": 2.62, "at 57° from b": 2.7}, "birefringence_at_long_wavelengths": 0.036, "birefringence_at_589_nm": 0.118, "abbe_number": null, "onset_of_direct_absorption_at_1_per_μm_eV": 1.97, "onset_above_band_gap_eV": 0.12, "onset_of_direct_absorption_at_10_per_μm_eV": 4.05, "direct_absorption_at_589_nm_per_μm": 1.4, "efficiency_of_an_ideal_solar_cell_0.5_μm_thick_by_direct_absorption_percent": 18.5}, "structure": {"cell": {"a": 5.85, "b": 10.272, "c": 10.402, "alpha": 119.22, "beta": 90.44, "gamma": 90.03}, "sites": [["La", "1a", 0, 0, 0], ["La", "1a", 0.0014, 0.4138, 0.512], ["La", "1a", 0.0048, 0.8901, 0.409], ["La", "1a", 0.4951, 0.123, 0.7645], ["La", "1a", 0.4971, 0.6466, 0.8694], ["La", "1a", 0.5004, 0.5331, 0.2759], ["Cr", "1a", 0.7343, 0.7674, 0.6369], ["Ge", "1a", 0.0792, 0.4373, 0.9708], ["Ge", "1a", 0.587, 0.0988, 0.3058], ["S", "1a", 0.2143, 0.1021, 0.3088], ["S", "1a", 0.2259, 0.3582, 0.7474], ["S", "1a", 0.2292, 0.2863, 0.0451], ["S", "1a", 0.2288, 0.6631, 0.1139], ["S", "1a", 0.4853, 0.937, 0.8973], ["S", "1a", 0.5051, 0.8471, 0.4843], ["S", "1a", 0.5072, 0.5332, 0.5561], ["S", "1a", 0.707, 0.4335, 0.968], ["S", "1a", 0.7331, 0.8731, 0.1637], ["S", "1a", 0.7343, 0.2473, 0.2279], ["S", "1a", 0.7352, 0.1791, 0.5296], ["S", "1a", 0.963, 0.0017, 0.7235], ["S", "1a", 0.9635, 0.6853, 0.7889], ["S", "1a", 0.9833, 0.6, 0.3789]], "relaxed_in": "r²SCAN", "starting_structure": "a calculated one from the Materials Project"}, "ground_state": {"method": "r²SCAN", "program": "dft", "energy_above_hull_meV_per_atom": 0, "magnetic_order": "antiferromagnetic"}, "notes_on_the_results": {"notes": ["Every transition is moved up by 1.13 eV, which makes the least direct gap 1.90 eV, as in HSE06. The band gap in HSE06 is 1.86 eV, and without phonons nothing is absorbed between the two.", "The transition across r²SCAN's least direct gap is forbidden or nearly so: its Kane energy 2|p|²/m is under 0.01 eV. The first transition at that point whose mean Kane energy is 1 eV or more lies 2.94 eV higher.", "Some polarisation reaches 1 per μm at 1.93 eV, and at 3.00 eV all of them do, a spread of 1.07 eV. The first polarisation lies at 50° from c and the last at 45° from a, 54° apart. In between, the strongest absorption falls back to 1.3 per μm, at 2.68 eV.", "Up to 9 eV, the mean ε₂, smoothed, has peaks of 0.49 at 2.3 eV, 0.70 at 3.1 eV and 9.6 at 7.6 eV.", "Light of 589 nm lies above the direct gap, so the index there is the real part of a complex one, which we haven't tested and which can change fast with the wavelength. The mean index doesn't rise from 656 nm to 486, where it is 2.62 and 2.60, so it has no Abbe number.", "Sunlight (AM1.5G) offers 18.0 mA/cm² above the band gap of 1.86 eV, of which a film 500 nm thick on a mirror, with no reflection at its front, absorbs 12.9. With only the radiative loss of a perfect absorber with that gap, a film's efficiency would be 18.5%. That is as uncertain as the absorption near the edge.", "The shift exceeds the gap that it corrects, so the strength of the absorption near the edge is uncertain. Where that absorption is strong, the index is uncertain too, even at long wavelengths. In a magnet one shift for all transitions is crude, and those within an ion's own shell, which colour many such crystals, are missing. r²SCAN misplaces the f levels of La, so the transitions from or to them are unreliable.", "The remaining notes are on the crystal's structure and ground state.", "The crystal's relaxation began in space group P3 with 23 atoms in the primitive cell, and didn't keep that symmetry.", "Without a U, the gap in r²SCAN of a compound with moments on an open d shell can be several times too narrow."]}, "run_times": {"this_property": ["HSE06 single point with band energies (46 atoms, 8 k-points, bands at 6 k-points, spin-polarised): 5.5 min on 32 vCPUs (AMD EPYC).", "r²SCAN single point with independent-particle optics (46 atoms, 48 k-points, 354 empty bands, spin-polarised): 84 min on 32 vCPUs (AMD EPYC).", "r²SCAN single point with independent-particle optics (46 atoms, 48 k-points, 1 k-point for the optics, 221 empty bands, spin-polarised): 6.7 min on 16 vCPUs (AMD EPYC).", "Together these used 50 vCPU-hours."]}}